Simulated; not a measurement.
{"formula": "CdAlSbPo", "space_group": "R3m", "property": "spin–orbit splittings at the band edges", "method": {"name": "r²SCAN with spin–orbit coupling", "program": "dft", "known_error": "In our tests on 11 semiconductors with no atom heavier than tellurium, r²SCAN's split-off energies were typically 5% under the measured ones (in Carrier and Wei, arXiv:cond-mat/0403409), while its gaps are usually too narrow, and its spin splittings have had only one test against measurement (Sakano et al., arXiv:1205.3005)."}, "notes": ["The bands, and so the gap, were made self-consistent with spin–orbit coupling, with no atom moved.", "The remaining notes are on the crystal's structure and ground state.", "Nearly all the compounds of Po from which the hull is built are copies of like elements' compounds, so a missing competing phase is likelier than usual.", "Without spin–orbit coupling, the gap in r²SCAN+rVV10 of a compound of Pb, Bi or Po can be far wider than the real one, as it is in PbTe and Bi₂Te₃.", "With spin–orbit coupling a gap in r²SCAN+rVV10 is usually too narrow, so it needn't be nearer the real one than the gap without."], "values": {"r²SCAN_gap_without_the_coupling_eV": 0.66, "r²SCAN_gap_with_the_coupling_eV": 0.0}, "structure": {"cell": {"a": 4.49, "c": 22.643}, "sites": [["Cd", "3a", 0, 0, 0], ["Al", "3a", 0, 0, 0.4902], ["Sb", "3a", 0, 0, 0.1224], ["Po", "3a", 0, 0, 0.6113]], "relaxed_in": "r²SCAN+rVV10", "starting_structure": "a guess, made by putting other elements into another crystal's structure, with its cell estimated from like compounds, by learned potentials and a fit to DFT's volumes"}, "ground_state": {"method": "r²SCAN+rVV10", "program": "dft", "energy_above_hull_meV_per_atom": 43, "magnetic_order": "none"}, "notes_on_the_results": {"notes": ["With the coupling any gap is under 0.05 eV in this functional, so there are no band edges to tell of.", "HSE06 with the coupling keeps a gap, of 0.14 eV."]}, "run_times": {"this_property": ["r²SCAN single point, 2 runs (4 atoms): 8 s (64 k-points) and 12 s (338 k-points) on 4 vCPUs (Intel Xeon).", "r²SCAN single point with band energies, 2 runs (4 atoms, 196 k-points): 9 s (bands at 3 k-points) and 23 s (bands at 98 k-points) on 4 vCPUs (Intel Xeon).", "r²SCAN+SOC single point with band energies (4 atoms, 108 k-points, with a search for the band edges over many further k-points): 43 s on 16 vCPUs (Intel Xeon).", "Together these used 15 vCPU-minutes."]}}